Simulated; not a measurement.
{"formula": "ZrRh6Si4", "space_group": "P-6m2", "property": "plasma frequency and Fermi velocity", "method": {"name": "r²SCAN", "program": "The DFT code and BoltzTraP2 26.3.1", "known_error": "In our tests on 28 metals, its plasma frequencies missed the measured ones by 13% in the median and were mostly too high, most of all in the magnets Fe and FeSn, at 1.7 and 2.6 times the measured."}, "notes": ["BoltzTraP2 interpolated the bands from 273 irreducible k-points. The sums over the Fermi surface are at 300 K, without spin–orbit coupling. The plasma frequency is Drude's, unscreened. All electrons are taken to have one mean free path λ, which isn't calculated. Correlations that make electrons heavier are left out."], "values": {"plasma_frequency_eV": 3.35, "rms_fermi_velocity_1e5_m_per_s": 4.34, "resistivity_times_mean_free_path_1e-16_ohm_m2": 19.9, "lowest_plasma_frequency_eV": 3.09, "highest_plasma_frequency_eV": 3.83, "resistivity_times_mean_free_path_along_best_axis_1e-16_ohm_m2": 16.7, "resistivity_times_mean_free_path_along_worst_axis_1e-16_ohm_m2": 22.1}, "structure": {"cell": {"a": 6.932, "c": 3.716}, "sites": [["Zr", "1a", 0, 0, 0], ["Rh", "3j", 0.5325, 0.4675, 0], ["Rh", "3k", 0.1954, 0.8046, 0.5], ["Si", "1c", "1/3", "2/3", 0], ["Si", "3k", 0.8018, 0.1982, 0.5]], "relaxed_in": "r²SCAN", "starting_structure": "a calculated one, made by putting other elements into a structure from the Materials Project or the Crystallography Open Database and relaxing it with the learned potential PET-OMat"}, "ground_state": {"method": "r²SCAN", "program": "dft", "energy_above_hull_meV_per_atom": 0, "magnetic_order": "none"}, "notes_on_the_results": {"notes": ["The plasma frequency is 3.09 eV in the ab plane and 3.83 along c, with a root mean square of 3.35. On their own k-mesh, these sums have 0.32 states per eV and atom at the Fermi level.", "The resistivity times λ is 22.1 × 10⁻¹⁶ Ω m² in the ab plane and 16.7 along c, with a harmonic mean of 19.9."]}, "run_times": {"this_property": ["r²SCAN single point with band energies (11 atoms, 396 k-points, bands at 56 k-points): 24 s on 4 vCPUs (AMD EPYC).", "r²SCAN single point with band energies, 4 runs (11 atoms, 396 k-points): from 9 s (bands at 140 k-points) to 25 s (bands at 320 k-points) on 16 vCPUs (AMD EPYC), summing to 69 s.", "BoltzTraP2, band interpolation and Boltzmann transport, 3 runs (11 atoms, 6 bands): from 4 s (140 irreducible k-points) to 5 s (273 irreducible k-points) on 4 vCPUs (AMD EPYC), summing to 14 s.", "Together these used 21 vCPU-minutes."]}}